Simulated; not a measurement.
{"formula": "Ca3Zr2O7", "space_group": "Cmcm", "property": "elastic stiffness", "method": {"name": "r²SCAN, from the stresses under small strains with the atoms relaxed, at 0 K", "program": "dft", "known_error": "In our tests of r²SCAN on semiconductors and insulators without moments, the bulk modulus was typically 6% from the measured one (167 crystals), and the shear modulus 4%, mostly too high (57)."}, "notes": ["The remaining notes are on the crystal's structure and ground state.", "The gap in r²SCAN is typically 20 to 30% too narrow, by our tests."], "caution": "Some of these results are doubtful; see the notes after them.", "values": {"bulk_modulus_GPa": null, "shear_modulus_GPa": null, "young_modulus_GPa": null, "poisson_ratio": null, "elastically_stable": null, "elastic_constants_GPa": null, "density_g_per_cm3": 4.2}, "structure": {"cell": {"a": 19.847, "b": 5.753, "c": 5.738}, "sites": [["Ca", "4c", 0, 0.2217, 0.25], ["Ca", "8g", 0.1923, 0.2435, 0.25], ["Zr", "8g", 0.1014, 0.745, 0.25], ["O", "4c", 0, 0.6296, 0.25], ["O", "8e", 0.0763, 0, 0], ["O", "8e", 0.3726, 0, 0], ["O", "8g", 0.2008, 0.8529, 0.25]], "relaxed_in": "r²SCAN", "starting_structure": "a calculated one from the Materials Project"}, "ground_state": {"method": "r²SCAN", "program": "dft", "energy_above_hull_meV_per_atom": 61, "magnetic_order": "none"}, "notes_on_the_results": {"notes": ["A strain of about 1% moves atoms by up to 0.48 Å, and that cell ends about 20 meV per atom below the relaxed crystal. So the crystal is unstable, or only a small barrier keeps it from a lower structure, and there are no reliable elastic constants. Atoms of the site O2, counting that element's sites in the structure's order, move furthest, one of them roughly along [011], under the strain ε₂ = +1%, ε₅ = −1.5% (x along a and y in the plane of a and b).", "A linear fit to the stresses all the same gives, in GPa, C₁₁ = 231, C₁₂ = 110, C₁₃ = 76.9, C₂₂ = 259, C₂₃ = 103, C₃₃ = 225, C₄₄ = 75.4, C₅₅ = 6.5, C₆₆ = 70.6 (atoms relaxed under strains of about 1%, x along a and y in the plane of a and b). Hill's mean of those gives a bulk modulus of 143 GPa and a shear modulus of 41.3 GPa. These numbers may be far off, and don't count as results.", "That fit includes the lower structure's stress, so its numbers aren't this crystal's.", "The remaining notes are on the crystal's structure and ground state.", "Another structure of this formula, one built by analogy in space group Cmc2_1, lies 37 meV per atom below the crystal."]}, "run_times": {"this_property": ["r²SCAN relaxation in a fixed cell for the elastic constants, 6 runs (24 atoms, 75 k-points): from 19 s (5 steps) to 58 s (9 steps) on 16 vCPUs, summing to 3.0 min."]}}